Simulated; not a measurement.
{"formula": "BiAsTeSe2", "space_group": "R3m", "property": "Seebeck coefficient against doping and temperature", "of": {"carriers": "holes"}, "method": {"name": "Boltzmann equation at a constant relaxation time, on r²SCAN's bands with spin–orbit coupling and without rVV10", "program": "The DFT code and BoltzTraP2 26.3.1", "known_error": "In our tests on six undoped semimetals at 300 K, it had the wrong sign in four, and missed the measured coefficients by 9 to 177 μV/K. In later tests with the DFT code on ScAs and WSi₂, whose bands overlap by over 1 eV, it had the right signs, and missed their small coefficients by up to 7 μV/K. In our tests on 18 doped crystals with gaps under 1 eV in r²SCAN, it missed 76 measured coefficients by 24 μV/K in the median, and nine in ten by under 100. Our checks add no k-points between the lines that a note describes, so a value can occasionally be off by several times what they show, above all where many bands cross near an edge, as in a supercell."}, "notes": ["The undoped values hang on the gap, and the coefficient above all on the assumption that electrons and holes have the same relaxation time.", "Each mass is that of one parabolic band with as many holes and the same conductivity or Seebeck coefficient. Those are of the holes alone, and count the undoped crystal's own among them.", "The values without an axis are for grains of all orientations side by side.", "While one sign of carrier conducts, the coefficient depends on how the relaxation time changes with energy, and not on its length. The second set of values has scattering in proportion to the density of states, which in doped crystals missed measurements by more, nearly always falling short, and sometimes had the wrong sign.", "The highest power factor is sought among the dopings of 10¹⁷ to 10²¹ per cm³ that give the coefficient the carriers' own sign, and leave the Fermi level within 0.5 eV of the gap.", "Doping only moves the Fermi level in the static crystal's bands, which is crude at 10²¹ per cm³. Phonon drag and polarons are left out, and whether the crystal can be so doped or so heated isn't calculated.", "The remaining notes are on the crystal's structure and ground state.", "The ground state's two gaps alone don't show whether spin–orbit coupling has inverted the bands.", "Without spin–orbit coupling, the gap in r²SCAN+rVV10 of a compound of Pb, Bi or Po can be far wider than the real one, as it is in PbTe and Bi₂Te₃.", "With spin–orbit coupling a gap in r²SCAN+rVV10 is usually too narrow, unless the bands are inverted, so it needn't be nearer the real one than the gap without."], "caution": "Some of these results are doubtful; see the notes after them.", "structure": {"cell": {"a": 4.049, "c": 29.335}, "sites": [["Bi", "3a", 0, 0, 0], ["As", "3a", 0, 0, 0.21], ["Te", "3a", 0, 0, 0.8235], ["Se", "3a", 0, 0, 0.3888], ["Se", "3a", 0, 0, 0.601]], "relaxed_in": "r²SCAN+rVV10", "starting_structure": "a calculated one, made by putting other elements into a structure from the Materials Project or the Crystallography Open Database and relaxing it with the learned potential PET-OMat"}, "values": {"net_doping_per_cm3": [1e+18, 1e+19, 1e+20, 1e+21], "seebeck_coefficient_microvolt_per_K": {"300 K": [297, 231, 149, 43], "600 K": [-4, 277, 229, 88], "900 K": [-24, 65, 264, 132]}, "seebeck_coefficient_with_scattering_by_density_of_states_microvolt_per_K": {"300 K": [92, 43, 20, 6], "600 K": [-125, -76, 38, 24], "900 K": [-89, -97, -27, 36]}, "seebeck_coefficient_by_axis_microvolt_per_K": {"a": {"300 K": [null, 233, 150, 44], "600 K": [-44, 255, 231, 90], "900 K": [-57, 27, 260, 133]}, "c": {"300 K": [311, 226, 146, 40], "600 K": [217, 346, 225, 83], "900 K": [178, 251, 277, 129]}}, "conductivity_over_relaxation_time_1e18_per_ohm_m_s": {"300 K": [0.12, 0.91, 7.8, 53], "600 K": [0.66, 0.92, 6.7, 49], "900 K": [2.3, 2.2, 6.0, 44]}, "conductivity_over_relaxation_time_by_axis_1e18_per_ohm_m_s": {"a": {"300 K": [null, 0.99, 8.4, 59], "600 K": [0.84, 1.0, 7.4, 54], "900 K": [2.9, 2.8, 6.6, 50]}, "c": {"300 K": [0.1, 0.76, 6.4, 41], "600 K": [0.31, 0.68, 5.4, 37], "900 K": [0.97, 1.1, 4.6, 34]}}, "undoped_seebeck_coefficient_microvolt_per_K": {"300 K": -118, "600 K": -50, "900 K": -33}, "undoped_seebeck_coefficient_with_scattering_by_density_of_states_microvolt_per_K": {"300 K": -198, "600 K": -121, "900 K": -88}, "undoped_seebeck_coefficient_by_axis_microvolt_per_K": {"a": {"300 K": -158, "600 K": -86, "900 K": -65}, "c": {"300 K": 79, "600 K": 169, "900 K": 168}}, "undoped_conductivity_over_relaxation_time_1e18_per_ohm_m_s": {"300 K": 0.063, "600 K": 0.69, "900 K": 2.3}, "undoped_conductivity_over_relaxation_time_by_axis_1e18_per_ohm_m_s": {"a": {"300 K": 0.079, "600 K": 0.89, "900 K": 3.0}, "c": {"300 K": 0.032, "600 K": 0.29, "900 K": 0.96}}, "undoped_carriers_of_each_sign_per_cm3": {"300 K": 1.6e+17, "600 K": 2.7e+18, "900 K": 1.2e+19}, "fermi_level_below_the_valence_band_top_eV": {"300 K": [-0.02, 0.05, 0.14, 0.31], "600 K": [-0.1, -0.03, 0.1, 0.29], "900 K": [-0.14, -0.11, 0.03, 0.26]}, "conductivity_mass_in_electron_masses": {"300 K": [0.26, 0.31, 0.36, 0.53], "600 K": [0.38, 0.39, 0.42, 0.58], "900 K": [0.48, 0.48, 0.5, 0.63]}, "seebeck_mass_in_electron_masses": {"300 K": [0.33, 0.58, 1.3, 1.4], "600 K": [1.1, 1.1, 1.3, 1.5], "900 K": [1.4, 1.4, 1.5, 1.7]}, "highest_power_factor_over_relaxation_time_1e10_W_per_m_K2_s": {"300 K": 19, "600 K": 45, "900 K": 77}, "doping_at_that_power_factor_per_cm3": {"300 K": 2e+20, "600 K": 3e+20, "900 K": 9e+20}, "seebeck_coefficient_at_that_power_factor_microvolt_per_K": {"300 K": 115, "600 K": 148, "900 K": 136}, "gap_of_these_bands_eV": 0.11}, "ground_state": {"method": "r²SCAN+rVV10", "program": "dft", "energy_above_hull_meV_per_atom": 10, "magnetic_order": "none"}, "notes_on_the_results": {"notes": ["The undoped crystal's own electrons and holes change the coefficient by 10 μV/K or more up to 10¹⁸ per cm³ at 300 K, up to 10¹⁹ at 600 K and up to 10²⁰ at 900 K, and the second set's often at heavier doping and lower temperature too. Those values, of which some even have their sign reversed, hang on the gap, and on giving electrons and holes the same relaxation time. r²SCAN usually makes a gap too narrow. HSE06 gives these bands a gap of 0.24 eV.", "The bands have a gap of 0.11 eV, against a gap of 0.49 eV without spin–orbit coupling. A narrow gap or an overlap can change much with the method, and these results with it.", "Within 0.3 eV of their top, the valence bands have maxima at Γ (one valley), at a point near k = (0, 0.15, 1.3) (6 valleys, in one spin–orbit branch, 0.11 eV lower) and at a point near k = (0, 0.12, 1.19) (6 valleys, in one spin–orbit branch, 0.18 eV lower). Here k is in the reciprocal axes of the conventional cell. Valleys with a barrier of under 15 meV between them count as one. Where the coupling parts the spins, a valley that is named for a point may lie beside it. Where two bands cross, the interpolation can make the crossing look like a valley.", "The sums count the calculated bands' states within 1.2 eV of the band edges, with BoltzTraP2's limit on the Fermi function's argument (fd._FD_XMAX) set to 60. For the second set, our script finds the mean squared velocity at each energy in bins of 0.005 meV, on up to eight randomly shifted k-meshes.", "BoltzTraP2 interpolated the bands from 1,611 k-points that symmetry leaves distinct, and misses further points near the edges by about 2 meV. The crystal's lattice planes lie up to 9.8 Å apart, so each k-point near a band edge was put on a line of 16 across the zone, at right angles to those planes. As a check, the sums were repeated with lines of half as many, and with a Fourier series that is smoother from one line to the next, and on a coarser mesh of the interpolated bands, each time with other random shifts. That changes the given tables of Seebeck coefficients and conductivities by 5% or less, with a coefficient's size taken as at least 86 μV/K and at most 500. Any that it changes by over 5%, or doesn't give, is null, as is an axis's coefficient wherever its conductivity is. So is any mass or power factor that rests on one, or itself changes by over 10%, or whose best doping isn't settled."]}, "run_times": {"this_property": ["r²SCAN single point, 2 runs (5 atoms): 9 s (100 k-points) and 13 s (338 k-points) on 4 vCPUs (AMD EPYC).", "r²SCAN single point with band energies, 2 runs (5 atoms, 200 k-points): 9 s (bands at 3 k-points) and 23 s (bands at 104 k-points) on 4 vCPUs (AMD EPYC).", "r²SCAN+SOC single point with band energies, 3 runs (5 atoms, 144 k-points): from 21 s (bands at 42 k-points) to 36 s (bands at 12 k-points) on 4 vCPUs, summing to 91 s.", "r²SCAN+SOC single point with band energies (5 atoms, 144 k-points, bands at 161 k-points): 25 s on 16 vCPUs (Intel Xeon).", "r²SCAN+SOC single point with band energies, 6 runs (5 atoms, 144 k-points, bands at 220 k-points): 3.5 to 4.8 min each on 4 vCPUs (Intel Xeon), summing to 24 min.", "BoltzTraP2, band interpolation and Boltzmann transport, 4 runs (5 atoms, 12 bands): from 60 s to 2.7 min (both of those: 1,611 irreducible k-points) on 4 vCPUs (AMD EPYC), summing to 7.6 min.", "BoltzTraP2, band interpolation and search for valleys (5 atoms, 12 bands, 297 irreducible k-points): 22 s on 4 vCPUs (AMD EPYC).", "Together these used 2.4 vCPU-hours."]}}